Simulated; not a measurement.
{"material": "amorphous Ti₆₁Zn₃₉ oxide", "family": "optical oxide films and glasses", "design": {"base": "Ti", "second": "Zn", "second_percent": 39, "third": null, "third_percent": 0, "fourth": null, "fourth_percent": 0}, "nominal_atomic_percent": {"O": 61.69, "Ti": 23.37, "Zn": 14.94}, "method": "One cell of this glass, which learned potentials quenched from the melt and DFT then relaxed. One cell's values scatter about the glass's. Springs kept the hot anions from pairing. So fast a quench leaves more disorder than a real glass has, and the composition may really crystallise or unmix. VASP then calculated the cells in r²SCAN+rVV10 at one k-point, without spin. A cell counts as relaxed if no force is over 0.15 eV/Å. A learned potential proposes how the ions follow a strain or a field, and directions in which it slides are pinned. That can leave one cell's modulus a fifth too high. The moduli are Voigt's averages, an upper bound. Neighbours are counted within 1.32 times the cation's usual distance to its three nearest anions, and their means are over the cations. The mean bond length averages each kind of bond's median. The formation energy is from the elements' crystals and molecules, whose runs had their own cutoff and k-meshes, with no correction. The electrons' responses are plain r²SCAN's. The spectrum is of independent electrons on a finer mesh, with the empty bands raised by HSE06's shift. Tauc's line is fitted where α is 30,000 to 200,000 per cm, and no gap is given where it ends well below the cells' lowest transitions. The index is at 633 nm, from ε∞ in a finite field, with that spectrum's dispersion.", "check_against_measurements": {"summary": "Against measurements on dense films and bulk glasses of oxides and oxynitrides, this method's mean error, and its root-mean-square error in a change, were: density 1% low and 5% (45 cases); Young's modulus 18% low and 21% (29 cases); index 1% high and 3% (34 cases); dielectric constant κ 3% low and 37% (76 cases); Tauc gap 13% low and 23% (31 cases, and 1 with no value). Over amorphous materials of all sorts, they were 1% high and 2% for 50 bond lengths, and 1% high and 13% for 53 coordination numbers. No formation energy or thermal conductivity was compared.", "properties": {"density": {"bar": "met", "least_change_taken_as_resolved": "12%"}, "Young's modulus": {"bar": "missed, with an error in a change of 21% (23% among films), against a bar of 11% and 64% for predicting no change", "least_change_taken_as_resolved": "26%"}, "refractive index": {"bar": "missed, with an error in a change of 4.1% among films, against a bar of 3.5% and 19% for predicting no change", "least_change_taken_as_resolved": "7%"}, "dielectric constant κ": {"bar": "missed, with an error in a change of 37% (45% among films), against a bar of 15% and 90% for predicting no change", "least_change_taken_as_resolved": "57%"}, "Tauc gap": {"bar": "missed, with an error in a change of 23%, against a bar of 9% and 39% for predicting no change", "least_change_taken_as_resolved": "26%"}, "mean bond length": {"bar": "missed, with an error in a change of 2.7% among films, against a bar of 2% and 22% for predicting no change", "least_change_taken_as_resolved": "4%"}, "mean coordination number": {"bar": "missed, with an error in a change of 13% (15% among films), against a bar of 10% and 69% for predicting no change", "least_change_taken_as_resolved": "17%"}}}, "atoms_in_the_cell": {"O": 63, "Ti": 24, "Zn": 15}, "density_g_per_cm3": 4.588, "youngs_modulus_gpa": 118.832, "mean_coordination": 5.256, "mean_bond_length_angstrom": 1.963, "formation_energy_ev_per_atom": -2.808, "static_dielectric_constant": 34.503, "refractive_index": 2.32, "tauc_gap_ev": 4.082, "bulk_modulus_gpa": 106.748, "shear_modulus_gpa": 45.201, "electronic_dielectric_constant": 5.092, "hse06_gap_between_levels_at_gamma_ev": 4.1, "failures": [], "structure_from_the_learned_potential": {"cubic_cell_side_angstrom": 10.446, "positions_angstrom": {"O": [[4.111, 0.795, 0.097], [3.949, 6.541, 3.148], [10.359, 9.68, 5.219], [2.692, 3.762, 7.072], [7.082, 9.712, 0.47], [2.175, 9.263, 3.421], [5.996, 0.433, 7.855], [2.447, 4.687, 1.302], [3.591, 2.338, 2.475], [5.879, 4.772, 2.587], [1.193, 7.62, 9.527], [5.58, 2.909, 7.573], [8.726, 7.171, 9.381], [6.052, 8.115, 8.241], [7.507, 6.017, 6.822], [8.132, 4.789, 3.99], [3.908, 3.332, 9.734], [7.611, 3.557, 6.343], [6.492, 2.033, 10.136], [7.563, 4.414, 9.117], [9.416, 6.759, 5.236], [2.885, 4.404, 4.136], [5.253, 3.221, 4.646], [3.444, 6.237, 9.784], [8.148, 6.57, 1.675], [5.049, 10.223, 3.058], [2.496, 9.45, 6.313], [9.976, 3.254, 9.133], [0.36, 4.87, 2.993], [0.86, 1.908, 7.128], [7.451, 8.534, 5.772], [10.31, 4.575, 6.474], [4.643, 8.2, 0.836], [1.979, 9.928, 0.844], [6.295, 6.33, 0.011], [3.459, 0.966, 8.177], [1.691, 7.179, 1.707], [9.911, 9.102, 0.476], [5.257, 5.992, 5.438], [8.943, 9.477, 7.9], [1.587, 4.873, 8.964], [1.708, 6.848, 4.519], [8.272, 3.914, 1.058], [6.502, 8.009, 3.135], [3.264, 1.197, 4.918], [0.784, 1.476, 4.419], [9.785, 8.108, 2.944], [8.179, 1.633, 8.152], [6.376, 2.071, 2.545], [3.611, 8.833, 8.844], [8.908, 2.413, 3.158], [2.748, 6.465, 6.962], [0.859, 0.078, 9.17], [7.933, 10.234, 3.327], [6.015, 0.776, 5.212], [10.249, 5.502, 0.334], [1.216, 2.324, 0.819], [0.009, 0.193, 2.364], [4.967, 8.588, 5.615], [5.15, 5.715, 8.019], [8.568, 1.134, 5.705], [0.173, 7.764, 7.274], [9.066, 1.371, 0.383]], "Ti": [[0.678, 8.853, 2.12], [1.782, 10.266, 4.865], [1.504, 6.076, 0.035], [6.962, 1.661, 6.591], [4.739, 4.894, 4.1], [9.418, 0.966, 4.03], [3.294, 5.108, 8.118], [7.395, 3.617, 2.653], [1.979, 5.733, 3.112], [9.978, 8.424, 9.168], [2.978, 3.017, 0.896], [9.358, 8.448, 6.082], [8.268, 2.629, 9.655], [4.934, 7.265, 9.675], [0.701, 3.582, 7.822], [4.926, 1.601, 3.809], [6.162, 7.384, 6.556], [6.414, 9.41, 4.178], [6.525, 4.521, 7.663], [2.74, 10.244, 9.606], [8.22, 5.81, 0.061], [4.981, 1.878, 9.148], [0.321, 0.621, 0.542], [8.626, 5.002, 5.713]], "Zn": [[0.879, 6.212, 6.117], [5.84, 6.636, 1.959], [7.578, 0.87, 1.562], [9.38, 6.228, 3.203], [9.837, 0.768, 7.436], [4.437, 9.884, 7.084], [2.141, 2.668, 3.894], [5.255, 10.049, 1.111], [10.333, 3.771, 1.396], [8.153, 8.594, 1.778], [3.505, 7.337, 5.179], [7.185, 9.724, 8.923], [2.102, 8.127, 7.756], [2.809, 1.91, 6.663], [3.423, 8.255, 2.295]]}}, "structure_relaxed_by_dft": {"cubic_cell_side_angstrom": 10.432, "positions_angstrom": {"O": [[4.097, 0.819, 0.097], [3.959, 6.524, 3.15], [10.354, 9.67, 5.219], [2.674, 3.769, 7.057], [7.069, 9.702, 0.471], [2.166, 9.257, 3.421], [5.959, 0.443, 7.854], [2.463, 4.679, 1.314], [3.586, 2.326, 2.464], [5.861, 4.743, 2.568], [1.188, 7.61, 9.512], [5.567, 2.912, 7.548], [8.707, 7.148, 9.352], [6.053, 8.109, 8.245], [7.505, 6.012, 6.808], [8.112, 4.798, 3.972], [3.908, 3.355, 9.697], [7.605, 3.549, 6.32], [6.478, 2.027, 10.128], [7.545, 4.411, 9.094], [9.409, 6.749, 5.216], [2.898, 4.387, 4.129], [5.286, 3.204, 4.634], [3.443, 6.237, 9.781], [8.135, 6.568, 1.669], [5.032, 10.198, 3.065], [2.486, 9.452, 6.316], [9.944, 3.269, 9.138], [0.369, 4.855, 2.988], [0.839, 1.918, 7.13], [7.44, 8.519, 5.767], [10.293, 4.583, 6.485], [4.635, 8.203, 0.837], [1.981, 9.914, 0.843], [6.284, 6.31, 0.013], [3.432, 0.986, 8.172], [1.708, 7.17, 1.711], [9.894, 9.094, 0.465], [5.264, 5.967, 5.439], [8.925, 9.457, 7.888], [1.598, 4.844, 8.979], [1.72, 6.837, 4.516], [8.249, 3.91, 1.051], [6.488, 7.986, 3.142], [3.259, 1.202, 4.908], [0.774, 1.485, 4.426], [9.777, 8.103, 2.938], [8.161, 1.618, 8.143], [6.357, 2.05, 2.536], [3.609, 8.832, 8.831], [8.877, 2.406, 3.162], [2.752, 6.449, 6.975], [0.852, 0.089, 9.158], [7.93, 10.213, 3.318], [5.999, 0.755, 5.214], [10.243, 5.505, 0.337], [1.225, 2.327, 0.789], [0.019, 0.196, 2.363], [4.957, 8.566, 5.62], [5.151, 5.723, 8.013], [8.545, 1.117, 5.697], [0.173, 7.759, 7.26], [9.061, 1.387, 0.391]], "Ti": [[0.688, 8.839, 2.118], [1.776, 10.26, 4.865], [1.519, 6.077, 0.041], [6.938, 1.661, 6.58], [4.744, 4.871, 4.093], [9.403, 0.958, 4.027], [3.303, 5.078, 8.133], [7.378, 3.602, 2.655], [1.986, 5.72, 3.111], [9.953, 8.405, 9.149], [2.989, 3.016, 0.875], [9.346, 8.427, 6.065], [8.245, 2.627, 9.642], [4.935, 7.268, 9.667], [0.689, 3.585, 7.828], [4.913, 1.586, 3.8], [6.151, 7.371, 6.56], [6.422, 9.388, 4.179], [6.512, 4.523, 7.644], [2.734, 10.245, 9.589], [8.208, 5.796, 0.06], [4.974, 1.879, 9.125], [0.321, 0.621, 0.536], [8.616, 4.992, 5.699]], "Zn": [[0.894, 6.197, 6.114], [5.839, 6.609, 1.96], [7.57, 0.874, 1.551], [9.374, 6.219, 3.189], [9.813, 0.759, 7.406], [4.411, 9.883, 7.061], [2.127, 2.661, 3.854], [5.241, 10.052, 1.112], [10.32, 3.767, 1.371], [8.145, 8.587, 1.766], [3.521, 7.29, 5.185], [7.172, 9.719, 8.909], [2.103, 8.113, 7.754], [2.787, 1.922, 6.648], [3.445, 8.26, 2.325]]}}, "run_times": ["melt and quench on the learned potential PET-MAD-S 1.6 (with VASP's single points, to correct its pressure), 3 runs (99 atoms): 1,811 to 3,778 s each on 16 vCPUs (AMD EPYC, Intel Xeon).", "r²SCAN+rVV10 relaxation in VASP, 6 runs (99 to 102 atoms): 976 to 8,655 s each on 16 vCPUs (AMD EPYC, Intel Xeon).", "r²SCAN response to a field in VASP, 4 runs (99 to 102 atoms): 1,055 to 2,980 s each on 16 vCPUs (AMD EPYC, Intel Xeon).", "r²SCAN+rVV10 force constants in VASP, 4 runs (99 to 102 atoms): 1,540 to 4,517 s each on 16 vCPUs (AMD EPYC).", "r²SCAN+rVV10 elastic constants in VASP, 6 runs (99 to 102 atoms): 2,263 to 6,693 s each on 16 vCPUs (AMD EPYC, Intel Xeon).", "HSE06 levels in VASP, 4 runs (99 to 102 atoms): 394 to 535 s each on 16 vCPUs (AMD EPYC).", "r²SCAN optical spectrum in VASP, 4 runs (99 to 102 atoms): 1,049 to 2,016 s each on 16 vCPUs (AMD EPYC, Intel Xeon).", "melt and quench on the learned potential PET-MAD-S 1.6 (with VASP's single points, to correct its pressure), 3 runs (102 atoms): 6,049 to 7,636 s each on 4 vCPUs (AMD EPYC, Intel Xeon)."]}